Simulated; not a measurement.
{"formula": "Sc6Pt2C", "space_group": "P2_1/c", "property": "orbital make-up of the electronic states", "method": {"name": "r²SCAN, with Löwdin's projections of the states", "program": "our DFT code", "known_error": "In our tests on 61 crystals, our DFT code and VASP agreed within 0.05 eV on a centre and 1 point on a share nine times in ten, but another choice of orbitals often changes a share by 10 to 60% of itself, and typically moves a centre by 0.1 eV, or by 0.3 for an early metal's d and 0.7 for a metal's p."}, "notes": ["Our DFT code projects the states on free atoms' orbitals, made orthogonal by Löwdin's method, and our own script averages over energy, so counts and shares are approximate.", "A shell's centre is the mean energy of the middle 80% of its filled states, over all its element's atoms, and its marks are the means around their 10% and 90% points. Its count includes its share of the bonds, so a formally empty shell has one too.", "Energies are from the Fermi level, and states are counted down to −12 eV, or −17 for Sc 3d and C 2p. A shell may have gaps between its marks, so its centre is a mean and needn't be a level. Weight in a distant band can pull a mark far out, and the centre too.", "Densities of states are of both spins, and are converged to about 5%, except beside narrow peaks and in dips. Those at the Fermi level are averaged over about 0.1 eV, so beside a steep edge they take in its tail.", "The rest of the states lies in shells that aren't named, such as most elements' outer s, or in no orbital, as between the atoms. Most metals' empty p shells aren't projected on, so their neighbours' counts and shares take in part of that weight.", "The d shell of Sc is wide enough to take in part of the neighbours' states, so its weight in the filled states and at the Fermi level can be too high.", "These states are calculated without spin–orbit coupling, which would split Pt 5d."], "values": {"filled_shells": {"Sc 3d": {"electrons_per_atom": 1.8, "centre_eV": -1.94, "lower_mark_eV": -4.5, "upper_mark_eV": -0.2}, "Pt 5d": {"electrons_per_atom": 9.0, "centre_eV": -3.73, "lower_mark_eV": -4.2, "upper_mark_eV": -3.1}, "C 2p": {"electrons_per_atom": 3.5, "centre_eV": -2.67, "lower_mark_eV": -4.1, "upper_mark_eV": -1.2}}, "states_at_the_fermi_level_per_eV_per_atom": 0.88, "mean_states_per_eV_per_atom_in_ranges_from_the_fermi_level": {"−1.5 to 0 eV": 0.65, "−0.3 to 0 eV": 0.74, "0 to 0.3 eV": 0.94, "0 to 1.5 eV": 0.9}, "shares_at_the_fermi_level_percent": {"Sc 3d": 74, "Pt 5d": 3, "C 2p": 1, "the rest": 22}, "states_at_the_fermi_level_per_eV_per_atom_of_its_element": {"Sc 3d": 0.97, "Pt 5d": 0.13, "C 2p": 0.085}}, "structure": {"cell": {"a": 6.2, "b": 6.451, "c": 10.672, "beta": 125.07}, "sites": [["Sc", "4e", 0.1579, 0.0255, 0.2462], ["Sc", "4e", 0.2378, 0.7068, 0.0483], ["Sc", "4e", 0.3425, 0.1888, 0.0459], ["Pt", "4e", 0.2691, 0.0642, 0.7521], ["C", "2a", 0, 0, 0]], "relaxed_in": "r²SCAN", "starting_structure": "a calculated one from the Alexandria database"}, "ground_state": {"method": "r²SCAN", "program": "our DFT code", "energy_above_hull_meV_per_atom": 23, "magnetic_order": "none"}, "notes_on_the_results": {"notes": ["Within 1.5 eV of the Fermi level the density of states, per eV and atom and averaged over about 0.1 eV, is highest (1.49) at the upper end of that range. Within 1.5 eV of the Fermi level it is lowest (0.11) at +0.60 eV."]}, "run_times": {"this_property": ["Our DFT code, r²SCAN single point with density of states (18 atoms, 144 k-points, 880-point k-mesh for the density of states): 1.9 min on 16 vCPUs (Intel Xeon)."]}}